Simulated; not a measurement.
{"formula": "Li3TbBi2", "space_group": "P-3m1", "property": "Bader charges", "method": {"name": "r²SCAN, with Bader's analysis of the density", "program": "our DFT code", "known_error": "In our tests on ten compounds of lanthanides with 4f in the core, our DFT code's charge on the lanthanide was 0.03 to 0.08 e higher than VASP's, and no other element's differed by more."}, "notes": ["A Bader charge is not an oxidation state: in a salt it's usually smaller, and in an alloy it also counts how the atoms share the space.", "Our own script averages the atoms' charges, and gives any maximum of the density on a bond between two like atoms of a non-metal or metalloid to those atoms.", "Electrons between the atoms, as in an electride, count as an atom's unless the density has a maximum there.", "The values leave out spin–orbit coupling.", "The remaining notes are on the crystal's structure and ground state.", "Tb is calculated as trivalent, with its 4f electrons held in the core, so their moment and levels are left out. Its PAW file is pslibrary's, regenerated with an added f projector that was set by agreement with VASP.", "The ground state's values with spin–orbit coupling are our DFT code's without it, plus the changes that VASP finds in r²SCAN, since our DFT code can't add it with our PAW files that hold 4f electrons in the core."], "caution": "The crystal's structure or ground state is in some doubt; see the notes after the results.", "values": {"mean_charges_e": {"Li": 0.86, "Tb": 1.61, "Bi": -2.09}, "mean_basin_volumes_Å3": {"Li": 3.9, "Tb": 20.1, "Bi": 52.2}}, "structure": {"cell": {"a": 4.634, "c": 7.329}, "sites": [["Li", "1a", 0, 0, 0], ["Li", "2d", "1/3", "2/3", 0.1479], ["Tb", "1b", 0, 0, 0.5], ["Bi", "2d", "1/3", "2/3", 0.7472]], "relaxed_in": "r²SCAN", "starting_structure": "a measured one from the Crystallography Open Database"}, "ground_state": {"method": "r²SCAN", "program": "our DFT code", "energy_above_hull_meV_per_atom": 0, "magnetic_order_without_4f_moments": "none"}, "notes_on_the_results": {"notes": ["The remaining notes are on the crystal's structure and ground state.", "The ground state's bands, in r²SCAN, touch or overlap only slightly, and that functional can close a real gap."]}, "run_times": {"this_property": ["Our DFT code, r²SCAN single point with Bader charges (6 atoms, 756 k-points): 10 s on 4 vCPUs (AMD EPYC)."]}}